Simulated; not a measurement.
{"formula": "Rb6Au2OF", "space_group": "R-3m", "property": "Mössbauer parameters", "of": {"nucleus": "197Au"}, "method": {"name": "r²SCAN+rVV10", "program": "dft", "known_error": "Those of linear gold(I) were 11 to 38% too small, and those of square-planar gold(III) up to 1.9 mm/s off, most of all where the measured one is near zero."}, "notes": ["Spin–orbit coupling is left out, which can move the gradients at and beside Au. In our tests it moved some heavy elements' by next to nothing, and Bi's in Bi₂Se₃ by over half.", "The line was fitted to shifts from −1.47 to +2.45 mm/s, so one outside that range may be further off."], "values": {"sites": {"Au1": {"isomer_shift_mm_per_s": null, "quadrupole_splitting_mm_per_s": 0.01, "Vzz_1e21_V_per_m2": 0.078, "asymmetry": 0, "Vzz_axis": "along c"}, "Au2": {"isomer_shift_mm_per_s": null, "quadrupole_splitting_mm_per_s": -0.11, "Vzz_1e21_V_per_m2": -1.04, "asymmetry": 0, "Vzz_axis": "along c"}}}, "structure": {"cell": {"a": 7.596, "c": 38.626}, "sites": [["Rb", "18h", 0.1617, 0.8383, 0.459], ["Rb", "18h", 0.1638, 0.8362, 0.0403], ["Au", "6c", 0, 0, 0.1252], ["Au", "6c", 0, 0, 0.2931], ["O", "3a", 0, 0, 0], ["O", "3b", 0, 0, 0.5], ["F", "6c", 0, 0, 0.4143]], "relaxed_in": "r²SCAN+rVV10", "starting_structure": "a calculated one from the Alexandria database"}, "ground_state": {"method": "r²SCAN+rVV10", "program": "dft", "energy_above_hull_meV_per_atom": 18, "magnetic_order": "none"}, "notes_on_the_results": {"notes": ["The parameters are for atoms at rest. Velocities are for the γ ray of 77.3 keV. The splitting has the sign of eQVzz, for the ground level's tabulated quadrupole moment Q of +547 mb (Stone, IAEA, INDC(NDS)-0833, 2021). A site's number counts its element's sites in the structure's order.", "At Au1 the isomer shift comes out as +6.90 mm/s.", "At Au2 the isomer shift comes out as +7.00 mm/s.", "By Löwdin's projections in the DFT code, Au1's d orbitals hold 9.95 electrons, and dxy + dx²−y² − (dxz + dyz)/2 − dz² is 0.00, with z along the axis of Vzz; Au2's d orbitals hold 9.95 electrons, and dxy + dx²−y² − (dxz + dyz)/2 − dz² is 0.00, with z along the axis of Vzz. These counts move charge from anions to cations, so they compare only between sites with like neighbours, and to about 0.03 electron. A positive imbalance makes Vzz more positive, but uneven p orbitals, which aren't counted, often outweigh it.", "The isomer shift is against a source in Pt, from the density at the nucleus by a straight line that is fitted to the measured shifts of 12 sites. It misses those by nearly a fifth of their range, so the shift isn't given as a value."]}, "run_times": {"this_property": ["r²SCAN+rVV10 single point with electric field gradients (20 atoms, 338 k-points): 80 s on 4 vCPUs (Intel Xeon).", "r²SCAN+rVV10 single point with electric field gradients on a coarser k-mesh as a check (20 atoms, 196 k-points): 50 s on 4 vCPUs (Intel Xeon).", "r²SCAN+rVV10 single point (20 atoms, 196 k-points): 42 s on 16 vCPUs (Intel Xeon).", "Together these used 20 vCPU-minutes."]}}